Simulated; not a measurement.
{"title": "A matched pair for the selective deposition of Mo: Mo(PhEt)₂, with no inhibitor, on oxidised TiN and on SiO₂", "precursor": "Mo(PhEt)₂ [bis(ethylbenzene)molybdenum]", "co-reactant": "H₂ [hydrogen]", "series": ["Selective deposition: Mo(PhEt)₂ [bis(ethylbenzene)molybdenum], with no inhibitor, on two surfaces. The first is each member in turn, and the second is amorphous SiO₂ with 4.1 OH per nm²", "Selective deposition: each precursor, with no inhibitor, on two surfaces. The first is TiN(111), with a full layer of O in the places of the next N, and H on one O in three, and the second is amorphous SiO₂ with 4.1 OH per nm²"], "method": "Plane-wave PAW DFT, on periodic slabs. Learned potentials quenched any glass and proposed the poses and paths, and r²SCAN+rVV10 refined the lowest, so it gives the structures, bond lengths and charges. The other functionals' energies are single points on those structures, with hybrids only where the slab has a gap. A lower pose or path may exist, and only a few sorts of first reaction were searched.", "known_errors": "Such calculations failed our test of whether they predict a measured selectivity. A kinetic rule, which we fixed beforehand, turned their energies into a call of growth on one surface, on the other, or with no selectivity. It was right for 22 of 50 published cases (44%), where always saying “no selectivity” is right for 25. Of the 25 selective cases it got 6 and had 3 backwards, and it called 9 of the other 25 selective. Where all the functionals agreed it was right for 19 of 38. On 24 further cases it got 11, as does that same guess. This tests the slabs, the energies and that rule together, and says nothing of any one energy's accuracy. The simpler comparisons of rates that are given here weren't tested themselves, and neither they nor the methods' agreement should be read as a forecast of whether or where a film grows. Each surface is one small, ideal patch, which is taken to stay as it is. A rate is that of the most reactive site that was found, however scarce, so a face with few such sites can seem as reactive as one with many. Steps, grain boundaries, dirt, later reactions, the precursor's decomposition in the gas and the growth of nuclei are left out, so a ratio of first steps' rates isn't a film's selectivity. This method's transition states missed our check against measurements: r²SCAN+rVV10 put 18 of 19, mostly of small molecules on silicon and metals, lower against the gas than experiments do, and was off by 0.38 eV on average (76% of their mean size, or 3.7 decades in a rate at 250 °C), and rev-vdW-DF2 by 0.30 eV (59%). A second check judged r²SCAN+rVV10's mean errors by pass marks that we fixed beforehand. Its measurements are mostly of small molecules, and its desorptions mostly of weakly bound ones, near 200 K. The 55 free-energy barriers to desorption from metals were 22% off, mostly too high, which passes, but is no better than guessing one value for all (rev-vdW-DF2 was 30% off, mostly too low, and misses). Without Au and Ag r²SCAN+rVV10's error is 32%, which would miss. The 31 on bare oxides and graphite were 18% off, which passes (rev-vdW-DF2 was 29% off, and misses). The 20 prefactors of desorption were 1.5 decades off, mostly too high, which only just passes, but is no better than guessing one value for all. The 16 free-energy barriers to a first reaction on metals were 26% off, mostly too low, which misses (rev-vdW-DF2 was 26% off, mostly too low, and misses). The 14 free-energy barriers to a layer's decomposition on metals were 51% off, mostly too high, which misses, and is no better than guessing one value for all (rev-vdW-DF2 was 50% off, and misses). The worst was four times too high, in a perfect layer that left its fragments no free site, and 3 more layers gave no value. The 10 chances that a precursor reacts at a collision were 4.2 decades off, too high in 8, which misses, and is no better than guessing one value for all (rev-vdW-DF2 was 4.0 decades off, too high in 8, and misses). About half of those references are our estimates from the dose that saturates a face, whereas the calculation is for its best site. The 12 chances that H₂ or CH₄ reacts at a collision with a metal were 1.6 decades off, too high in 12, which passes (rev-vdW-DF2 was 1.0 decades off, too high in 10, and passes). The 43 full layers' densities were 27% off, which misses. On metals the outcome was right for 42 of 43 molecules that react on heating, and 18 of 27 that leave whole, which misses. Another 5 of its slowest cases hadn't ended. No rate was checked for a precursor of Mo, Ru or Hf, on a native oxide, or for any precursor on a layer. Our oxidised TiN ends in a closed, ordered layer, in which each O is bonded to three Ti, with no terminal OH or open Ti. In r²SCAN+rVV10 at 250 °C, eight inhibitors reacted 3 to 26 decades more slowly on it than on our amorphous TiO₂, so a real, disordered oxide on TiN may be far more reactive. The SiO₂ slab isn't in its lowest form. The values here count from the slab as it was prepared, unless they say otherwise.", "definitions": "Energies are electronic ones, in eV, with no zero-point term. A binding energy, a top and a reaction energy count from the surface and the molecule apart, and are negative where they lie lower. A reaction's top is its highest saddle, or what stands in for one, and its products may lie higher still. Its barrier is that top above the whole molecule's bound state, as it's given. No barrier was searched between that state and the gas or a path's start, so the desorption barrier is taken as the binding's size. A reaction's values are those of the site where its path was followed, and its product may lie lower at another. A table of the fastest reaction's rates takes each method's own fastest at each temperature. A star marks what is bound to the surface, and ·H a molecule or ligand that has taken up a hydrogen.", "rates": {"about": "Rates are by transition-state theory, from each named method's energies on r²SCAN+rVV10's structures, with a value for each temperature. The spread is the range of the methods' logarithms. rev-vdW-DF2 and optB88-vdW are close kin, so their agreement shows little. Gases are ideal, with their translation, rigid rotation, symmetry number and spin. Calculated vibrations are r²SCAN+rVV10's harmonic ones, of the whole molecule and of the surface's light atoms that it engages. A small imaginary one counts as real, and any under 50 cm⁻¹ is raised to that. Estimated vibrations come from a rule of ours, which turns a gas's rigid motions into soft vibrations and is fitted to calculated ones, so their prefactors are only typical ones. On 919 calculated states, most of them outside that fit, it misses the free energy's thermal part by 12% on average (about 13-fold in a rate at 280 °C), and by far more with bulky ligands, so it's shifted to match a like calculated state where there is one. Where H₂ meets a precursor's fragment, the estimate for a top or an added product is instead the median of the like calculated ones, which misses those by 7% on average. Every site is taken to cover 0.2 nm², to match the calculated one, to ignore its neighbours and to trap each molecule that strikes it while it's empty. Desorption follows from that by detailed balance. “At once” marks a constant over kT/h, about 10¹³ s⁻¹, where this theory fails and no spread is given. A reaction's rate is how fast an unreacted site is converted for good, if that were its only reaction. A product can fall back until its by-product leaves, or until a further step uses it up, which is assumed to take a second. Only the time that a site spends unreacted is counted, so a rate can exceed that step's. The rate includes the wait for a molecule, so it can't exceed the collisions, and methods that all reach that limit may still differ on the barrier. Tunnelling, other conformers and a weakly bound molecule's free gliding are left out, so the spread isn't the whole error. These are single steps on an ideal face, and not rates of growth.", "celsius": [150, 250, 350], "pressures_Pa": {"precursor": 10, "co-reactant": 100}}, "surfaces": {"oxidised TiN": {"is": "TiN(111), with a full layer of O in the places of the next N, and H on one O in three", "note": "The full, ordered layer is an idealised ending.", "work_function_eV": {"r²SCAN+rVV10": 3.53}}, "SiO₂": {"is": "amorphous SiO₂ with 4.1 OH per nm²", "note": "This is one patch of 1.5 nm² of one glass, whose sites differ from each other and from other patches'. It has strained small rings, and hollows about 5 Å deep.", "slab's_band_edges_from_the_vacuum_eV": {"r²SCAN+rVV10": {"highest_filled": -8.15, "lowest_empty": -1.93}, "HSE06-D3(BJ)": {"highest_filled": -9.09, "lowest_empty": -1.75}}}}, "precursor_on_the_clean_surfaces": {"oxidised TiN": {"cell": "1.62 nm², 196 atoms before the gas, 3×3 k-points and 540 eV", "whole_molecule": {"held_by": "no bond or hydrogen bond, going by distances", "shortest_distances_Å": {"its H to the face's O": 2.11}, "bader_charge_of_the_bound_molecule_e": 0.24, "binding_energy_eV": {"r²SCAN+rVV10": -1.35, "rev-vdW-DF2": -1.19, "optB88-vdW": -1.51, "spread": "0.32 eV (24%)"}, "vibrations": "calculated", "desorption": {"log10_prefactor_per_second_at_250_C": 18.5, "log10_rate_constant_per_second": {"r²SCAN+rVV10": [4.0, 6.7, 8.6], "rev-vdW-DF2": [5.8, 8.3, 9.9], "optB88-vdW": [2.0, 5.2, 7.3], "spread": [3.8, 3.1, 2.6]}}}, "fastest_reaction_by_r²SCAN+rVV10_at_250_C": {"equation": "Mo(PhEt)₂ → MoC₈H₁₀(H)* + C₈H₁₀*, with what it took from the face in brackets, in which further bonds part too", "doubts": ["Some of these results are doubtful; see the notes after them."], "sort": "addition of the face's O–H to its PhEt ligand and its Mo", "lengths_at_its_top_Å": {"O–H, parting": 1.23, "H–C, forming": 1.35, "Mo–O, forming": 2.19}, "bader_charge_of_the_gas's_atoms_at_its_end_e": 0.84, "barrier_eV": {"r²SCAN+rVV10": 2.1, "rev-vdW-DF2": 2.07, "optB88-vdW": 2.01, "spread": "0.09 eV (4%)"}, "reaction_energy_eV": {"r²SCAN+rVV10": -1.37, "rev-vdW-DF2": -1.25, "optB88-vdW": -1.73, "spread": "0.48 eV (35%)"}, "vibrations": "calculated", "log10_prefactor_per_second_at_250_C": 13.4, "notes_on_the_results": {"doubts": ["Bonds other than its own changed too, and the energies include that.", "Its reaction energy is that of a lower form of the product, to which no way was calculated."]}}, "log10_rate_of_the_fastest_reaction_per_site_per_second": {"r²SCAN+rVV10": [-9.9, -7.9, -6.8], "rev-vdW-DF2": [-10.9, -9.1, -7.8], "optB88-vdW": [-8.6, -5.5, -4.8], "spread": [2.3, 3.6, 3.0]}, "other_reactions": [{"equation": "Mo(PhEt)₂ → Mo(PhEt)* + PhEt", "doubts": ["Some of these results are doubtful; see the notes after them."], "r²SCAN+rVV10": {"reaction_energy_with_the_by_product_in_the_gas_eV": 0.13}, "notes_on_the_results": {"doubts": ["Its top is a constrained structure, and no saddle."]}}]}, "SiO₂": {"whole_molecule": {"held_by": "no bond or hydrogen bond, going by distances", "shortest_distances_Å": {"its Mo to the face's H": 2.83}, "bader_charge_of_the_bound_molecule_e": 0.12, "binding_energy_eV": {"r²SCAN+rVV10": -1.25, "rev-vdW-DF2": -1.07, "optB88-vdW": -1.46, "HSE06-D3(BJ)": -1.32, "ωB97M-V": -1.36, "spread": "0.39 eV (31%)"}, "vibrations": "calculated", "desorption": {"log10_prefactor_per_second_at_250_C": 18.4, "log10_rate_constant_per_second": {"r²SCAN+rVV10": [5.3, 7.8, 9.5], "rev-vdW-DF2": [7.4, 9.5, 10.9], "optB88-vdW": [2.8, 5.8, 7.8], "HSE06-D3(BJ)": [4.4, 7.1, 8.9], "ωB97M-V": [4.0, 6.8, 8.6], "spread": [4.6, 3.7, 3.1]}}}, "fastest_reaction_by_r²SCAN+rVV10_at_250_C": {"equation": "O–H* + Mo(PhEt)₂ → O–Mo(PhEt)(PhEt·H)*", "doubts": ["Its top is the highest structure on the lowest way through all that DFT's search calculated, and may be no true saddle.", "Some of these results are doubtful; see the notes after them."], "sort": "addition of the face's O–H to its PhEt ligand and its Mo", "lengths_at_its_top_Å": {"O–H, parting": 2.18, "H–C, forming": 1.13, "Mo–O, forming": 3.33}, "bader_charge_of_the_gas's_atoms_at_its_end_e": 0.81, "barrier_eV": {"r²SCAN+rVV10": 1.15, "rev-vdW-DF2": 1.02, "optB88-vdW": 0.96, "HSE06-D3(BJ)": 1.23, "spread": "0.27 eV (23%)"}, "reaction_energy_eV": {"r²SCAN+rVV10": -1.13, "rev-vdW-DF2": -1.01, "optB88-vdW": -1.49, "HSE06-D3(BJ)": -1.05, "spread": "0.48 eV (42%)"}, "vibrations": "calculated", "log10_prefactor_per_second_at_250_C": 12.7, "notes_on_the_results": {"doubts": ["An approximate top stands in for its transition state, so its rate is rough. By r²SCAN+rVV10 at 250 °C its product mostly falls back, so its rate rests on the assumed further step, and would be higher if that is quicker.", "Its reaction energy is that of a lower form of the product, to which no way was calculated."]}}, "log10_rate_of_the_fastest_reaction_per_site_per_second": {"r²SCAN+rVV10": [-3.3, -5.6, -7.2], "rev-vdW-DF2": [-4.7, -6.8, -8.2], "optB88-vdW": [-0.4, -2.2, -4.4], "HSE06-D3(BJ)": [-4.4, -6.4, -7.9], "spread": [4.3, 4.6, 3.8]}, "other_reactions": [{"equation": "Mo(PhEt)₂ → Mo(PhEt)* + PhEt", "doubts": ["Some of these results are doubtful; see the notes after them."], "r²SCAN+rVV10": {"reaction_energy_with_the_by_product_in_the_gas_eV": 1.58}, "notes_on_the_results": {"doubts": ["Its top is a constrained structure, and no saddle."]}}]}}, "co_reactant_on_the_clean_surface": {"oxidised TiN": {"cell": "0.93 nm², 112 atoms before the gas, 3×3 k-points and 540 eV", "whole_molecule": {"held_by": "no bond or hydrogen bond, going by distances", "shortest_distances_Å": {"its H to the face's H": 2.23}, "bader_charge_of_the_bound_molecule_e": 0.0, "binding_energy_eV": {"r²SCAN+rVV10": -0.08, "rev-vdW-DF2": -0.08, "optB88-vdW": -0.1, "spread": "0.02 eV"}, "vibrations": "calculated", "desorption": {"log10_prefactor_per_second_at_250_C": 12.7, "log10_rate_constant_per_second": {"r²SCAN+rVV10": [12.8, 12.8, 12.8], "rev-vdW-DF2": [12.8, 12.8, 12.8], "optB88-vdW": [12.6, 12.6, 12.6], "spread": [0.2, 0.2, 0.2]}}}, "fastest_reaction_by_r²SCAN+rVV10_at_250_C": {"equation": "OH* + H₂ → H* + H₂O", "sort": "condensation of its H–H with the face's O–H group", "lengths_at_its_top_Å": {"H–H, parting": 1.14, "H–O, forming": 1.04, "Ti–H, forming": 1.76}, "barrier_eV": {"r²SCAN+rVV10": 2.64, "rev-vdW-DF2": 2.62, "optB88-vdW": 2.71, "spread": "0.09 eV (3%)"}, "top_eV": {"r²SCAN+rVV10": 2.56, "rev-vdW-DF2": 2.54, "optB88-vdW": 2.6, "spread": "0.06 eV (2%)"}, "reaction_energy_with_the_by_product_in_the_gas_eV": {"r²SCAN+rVV10": 1.66, "rev-vdW-DF2": 1.53, "optB88-vdW": 1.62, "spread": "0.13 eV (8%)"}, "desorption_barrier_of_the_by_product_eV": {"r²SCAN+rVV10": 0.65, "rev-vdW-DF2": 0.59, "optB88-vdW": 0.62, "spread": "0.06 eV (9%)"}, "vibrations": "calculated", "log10_prefactor_per_second_at_250_C": 10.5}, "log10_rate_of_the_fastest_reaction_per_site_per_second": {"r²SCAN+rVV10": [-27.7, -21.6, -17.6], "rev-vdW-DF2": [-27.4, -21.4, -17.4], "optB88-vdW": [-28.1, -22.0, -17.9], "spread": [0.7, 0.6, 0.5]}, "other_reactions": [{"equation": "H₂ → H* + H*", "r²SCAN+rVV10": {"top_eV": 2.7, "reaction_energy_eV": 1.2}}]}}, "co_reactant_on_what_the_precursor_leaves_at_250_C": {"oxidised TiN": {"the_fragment": "It's the product of Mo(PhEt)₂ → MoC₈H₁₀(H)* + C₈H₁₀*, with what it took from the face in brackets, in which further bonds part too. The fragment is taken as given. By r²SCAN+rVV10 at 250 °C and 10 Pa it forms at 10^-7.9 s⁻¹ for each site, and falls back at 10^-6.2 s⁻¹. That first reaction has doubts of its own. ·H₂ marks a ligand that has taken up two hydrogens. An atom that is called the face's may be the fragment's.", "cell": "1.62 nm², 233 atoms before the gas, 3×3 k-points and 540 eV", "whole_molecule": {"held_by": "no bond or hydrogen bond, going by distances", "shortest_distances_Å": {"its H to the face's O": 2.51}, "bader_charge_of_the_bound_molecule_e": 0.0, "binding_energy_eV": {"r²SCAN+rVV10": -0.1, "rev-vdW-DF2": -0.1, "optB88-vdW": -0.13, "spread": "0.03 eV (30%)"}, "vibrations": "calculated", "desorption": {"log10_prefactor_per_second_at_250_C": 13.0, "log10_rate_constant_per_second": {"r²SCAN+rVV10": [12.8, 12.9, 12.9], "rev-vdW-DF2": [12.9, 12.9, 12.9], "optB88-vdW": [12.5, 12.6, 12.7], "spread": [0.4, 0.3, 0.2]}}}, "fastest_reaction_by_r²SCAN+rVV10_at_250_C": {"equation": "Mo(PhEt·H)* + H₂ → MoH* + PhEt·H₂", "doubts": ["Some of these results are doubtful; see the notes after them."], "sort": "transfer of its hydrogen to the fragment's PhEt·H", "lengths_at_its_top_Å": {"H–H, parting": 1.2, "H–C, forming": 1.51, "Mo–H, forming": 1.72}, "barrier_eV": {"r²SCAN+rVV10": 0.45, "rev-vdW-DF2": 0.57, "optB88-vdW": 0.66, "spread": "0.21 eV (47%)"}, "top_eV": {"r²SCAN+rVV10": 0.35, "rev-vdW-DF2": 0.47, "optB88-vdW": 0.53, "spread": "0.18 eV (51%)"}, "reaction_energy_with_the_by_product_in_the_gas_eV": {"r²SCAN+rVV10": 2.56, "rev-vdW-DF2": 2.5, "optB88-vdW": 2.58, "spread": "0.08 eV (3%)"}, "the_same_with_the_product_settled_to_a_lower_form_which_the_rates_do_not_use_eV": {"r²SCAN+rVV10": 2.36, "rev-vdW-DF2": 2.31, "optB88-vdW": 2.4, "spread": "0.09 eV (4%)"}, "desorption_barrier_of_the_by_product_eV": {"r²SCAN+rVV10": 2.31, "rev-vdW-DF2": 2.13, "optB88-vdW": 2.18, "spread": "0.18 eV (8%)"}, "vibrations": "calculated", "log10_prefactor_per_second_at_250_C": 9.9, "notes_on_the_results": {"doubts": ["By r²SCAN+rVV10 at 250 °C its product mostly falls back, so its rate rests on the assumed further step, and would be higher if that is quicker."]}}, "log10_rate_of_the_fastest_reaction_per_site_per_second": {"r²SCAN+rVV10": [-14.7, -13.8, -12.2], "rev-vdW-DF2": [-16.1, -14.9, -11.7], "optB88-vdW": [-16.5, -15.3, -12.4], "spread": [1.8, 1.5, 0.7]}, "other_reactions": [{"equation": "Mo(PhEt·H)* + H₂ → MoH(PhEt·H)* + H*, with that H on an atom that held the fragment", "r²SCAN+rVV10": {"top_eV": 1.02, "reaction_energy_eV": 0.61}, "notes_on_the_results": {"doubts": ["At 250 °C its product mostly falls back."]}}]}}, "comparison": {"about": "These are calculated steps on ideal slabs, and no forecast of whether or where a film grows, even where the methods agree. A rule that we built on such steps called 22 of 50 published cases of selective deposition rightly (44%), where always saying “no selectivity” gets 25. What follows comes from the same states as the rates above. The precursor's uptake is how often an empty site gains it for at least a second. Where the bound molecule stays that long, every collision is assumed to count, less any that a calculated saddle before that state turns back. Otherwise it's the collisions times the chance of its likeliest reaction that leaves its central atom there. It has a range where a product can fall back or carry that atom off, or where the whole molecule, if it ignored its neighbours, would fill most sites but leaves within a second, as the further step that uses that state up takes a second or no time. Where r²SCAN+rVV10 has a by-product leave within that second, its calculated exit is the further step, and gives no range.", "log10_of_the_precursor's_uptake_on_oxidised TiN_over_that_on_SiO₂": {"r²SCAN+rVV10": ["-7.7 to 7.4", "-6.1 to -2.3", "-5.0 to 0.4"], "rev-vdW-DF2": ["-8.6 to -6.2", "-6.8 to -2.3", "-5.6 to 0.4"], "optB88-vdW": ["-10.6 to 3.2", "-7.6 to -3.3", "-6.2 to -0.4"], "spread": [13.6, 1.5, 1.2]}, "at_250_C": "By r²SCAN+rVV10, on oxidised TiN the precursor is taken up by reacting (Mo(PhEt)₂ → MoC₈H₁₀(H)* + C₈H₁₀*, with what it took from the face in brackets, in which further bonds part too), at about 10^-8 s⁻¹. On SiO₂ the precursor is taken up by reacting (O–H* + Mo(PhEt)₂ → O–Mo(PhEt)(PhEt·H)*), at very roughly 10^-6 s⁻¹, or at very roughly 10^-2 s⁻¹ if that product, which can fall back, is used up at once. On SiO₂ the top is approximate, so the rate is rough. On SiO₂ that reaction may have an easier way than the one that is given, so the rate may be too low. Its calculated uptake is at least tenfold faster on SiO₂ by all 3 methods."}, "run_times": {"about": "Measured hours of all the calculations that this pair draws on, most of which other records share. A card is a GPU.", "programs": ["dft", "dft", "PET-MAD-S 1.6.0", "dft-python", "simple-dftd3 1.7"], "r²SCAN+rVV10": {"core_hours": 4934.76, "card_hours": 1.13}, "rev-vdW-DF2": {"core_hours": 216.5}, "optB88-vdW": {"core_hours": 206.72}, "HSE06-D3(BJ)": {"core_hours": 58.28, "card_hours": 0.09}, "ωB97M-V": {"core_hours": 278.64, "card_hours": 0.13}, "searches, and other runs": {"core_hours": 814.66, "card_hours": 0.23}}}